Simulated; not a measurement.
{"formula": "GeSiS3", "space_group": "P2_1/c", "property": "Seebeck coefficient against doping and temperature", "of": {"carriers": "electrons"}, "method": {"name": "Boltzmann equation at a constant relaxation time, on r²SCAN's bands with spin–orbit coupling and without rVV10", "program": "The DFT code and BoltzTraP2 26.3.1", "known_error": "In our only tests with gaps over 1 eV in r²SCAN, on three oxides and TiCoSb, whose gaps reach 2.2 eV, it fell short of all 14 measured coefficients, typically by a third. Our checks add no k-points between the lines that a note describes, so a value can occasionally be off by several times what they show, above all where many bands cross near an edge, as in a supercell."}, "notes": ["Each mass is that of one parabolic band with as many electrons and the same conductivity or Seebeck coefficient.", "The values without an axis are for grains of all orientations side by side. In so low a symmetry the axes are the conductivity's principal ones, which are found anew at each doping and temperature.", "While one sign of carrier conducts, the coefficient depends on how the relaxation time changes with energy, and not on its length. The second set of values has scattering in proportion to the density of states, which in doped crystals missed measurements by more, nearly always falling short, and sometimes had the wrong sign.", "The highest power factor is sought among the dopings of 10¹⁷ to 10²¹ per cm³ that give the coefficient the carriers' own sign, and leave the Fermi level within 0.5 eV of the gap.", "Doping only moves the Fermi level in the static crystal's bands, which is crude at 10²¹ per cm³. Phonon drag and polarons are left out, and whether the crystal can be so doped or so heated isn't calculated.", "The remaining notes are on the crystal's structure and ground state.", "The gap in r²SCAN+rVV10 is typically 20 to 30% too narrow, by our tests."], "structure": {"cell": {"a": 7.05, "b": 10.491, "c": 6.562, "beta": 107.14}, "sites": [["Ge", "4e", 0.1244, 0.0429, 0.2774], ["Si", "4e", 0.3083, 0.7245, 0.4861], ["S", "4e", 0.0492, 0.664, 0.9], ["S", "4e", 0.2169, 0.5296, 0.4398], ["S", "4e", 0.5084, 0.7355, 0.8039]], "relaxed_in": "r²SCAN+rVV10", "starting_structure": "a calculated one from the Alexandria database"}, "values": {"net_doping_per_cm3": [1e+18, 1e+19, 1e+20, 1e+21], "seebeck_coefficient_microvolt_per_K": {"300 K": [-431, -238, -85, -19], "600 K": [-526, -330, -152, -41], "900 K": [-586, -388, -202, -67]}, "seebeck_coefficient_with_scattering_by_density_of_states_microvolt_per_K": {"300 K": [-381, -191, -49, 16], "600 K": [-468, -272, -98, 21], "900 K": [-520, -323, -137, 10]}, "seebeck_coefficient_by_axis_microvolt_per_K": {"best conducting": {"300 K": [-428, -242, -90, -23], "600 K": [-533, -337, -159, -49], "900 K": [-594, -397, -210, -75]}, "second": {"300 K": [-435, -236, -83, -21], "600 K": [-522, -326, -148, -40], "900 K": [-580, -383, -196, -64]}, "third": {"300 K": [-429, -236, -82, -11], "600 K": [-522, -326, -148, -29], "900 K": [-581, -384, -198, -56]}}, "conductivity_over_relaxation_time_1e18_per_ohm_m_s": {"300 K": [0.044, 0.44, 4.0, 26], "600 K": [0.04, 0.4, 3.7, 23], "900 K": [0.036, 0.35, 3.3, 20]}, "conductivity_over_relaxation_time_by_axis_1e18_per_ohm_m_s": {"best conducting": {"300 K": [0.048, 0.48, 4.6, 34], "600 K": [0.046, 0.46, 4.4, 31], "900 K": [0.042, 0.42, 4.0, 27]}, "second": {"300 K": [0.048, 0.48, 4.3, 25], "600 K": [0.043, 0.43, 3.9, 22], "900 K": [0.037, 0.37, 3.4, 20]}, "third": {"300 K": [0.036, 0.35, 3.1, 19], "600 K": [0.032, 0.31, 2.9, 17], "900 K": [0.027, 0.27, 2.5, 15]}}, "fermi_level_above_the_conduction_band_bottom_eV": {"300 K": [-0.06, 0.0, 0.12, 0.42], "600 K": [-0.19, -0.06, 0.09, 0.4], "900 K": [-0.34, -0.15, 0.05, 0.36]}, "conductivity_mass_in_electron_masses": {"300 K": [0.64, 0.65, 0.71, 1.1], "600 K": [0.7, 0.71, 0.75, 1.2], "900 K": [0.79, 0.8, 0.85, 1.4]}, "seebeck_mass_in_electron_masses": {"300 K": [0.61, 0.62, 0.65, 0.64], "600 K": [0.64, 0.65, 0.67, 0.69], "900 K": [0.68, 0.68, 0.7, 0.76]}, "highest_power_factor_over_relaxation_time_1e10_W_per_m_K2_s": {"300 K": 3.2, "600 K": 8.8, "900 K": 15}, "doping_at_that_power_factor_per_cm3": {"300 K": 4e+19, "600 K": 1e+20, "900 K": 2e+20}, "seebeck_coefficient_at_that_power_factor_microvolt_per_K": {"300 K": -135, "600 K": -133, "900 K": -149}, "gap_of_these_bands_eV": 2.38}, "ground_state": {"method": "r²SCAN+rVV10", "program": "dft", "energy_above_hull_meV_per_atom": 26, "magnetic_order": "none"}, "notes_on_the_results": {"notes": ["The bands have a gap of 2.38 eV, against a gap of 2.38 eV without spin–orbit coupling.", "Within 0.3 eV of their bottom, the conduction bands have minima at the zone-boundary point k = (0.5, 0, 0) (one valley). Here k is in the reciprocal axes of the conventional cell. Valleys with a barrier of under 15 meV between them count as one. Where two bands cross, the interpolation can make the crossing look like a valley.", "The sums count the calculated bands' states within 1.2 eV of the band edges, with BoltzTraP2's limit on the Fermi function's argument (fd._FD_XMAX) set to 60. For the second set, our script finds the mean squared velocity at each energy in bins of 0.005 meV, on up to eight randomly shifted k-meshes.", "BoltzTraP2 interpolated the bands from 535 k-points that symmetry leaves distinct, and misses further points near the edges by about 1 meV. The crystal's lattice planes lie up to 10.5 Å apart, so each k-point near a band edge was put on a line of 12 across the zone, at right angles to those planes. As a check, the sums were repeated with lines of half as many, and with a Fourier series that is smoother from one line to the next, each time with other random shifts. That changes the given tables of Seebeck coefficients and conductivities by 5% or less, with a coefficient's size taken as at least 86 μV/K and at most 500."]}, "run_times": {"this_property": ["r²SCAN single point, 2 runs (20 atoms): 10 s (24 k-points) and 17 s (90 k-points) on 4 vCPUs (Intel Xeon 6975P-C).", "r²SCAN single point with band energies, 3 runs (20 atoms, 24 k-points): from 11 s (bands at 17 k-points) to 36 s (bands at 78 k-points) on 4 vCPUs, summing to 65 s.", "r²SCAN+SOC single point with band energies, 5 runs (20 atoms, 24 k-points): from 35 s (bands at 32 k-points) to 2.8 min (bands at 169 k-points) on 16 vCPUs, summing to 8.6 min.", "BoltzTraP2, band interpolation and Boltzmann transport, 3 runs (20 atoms, 17 bands): from 15 s (367 irreducible k-points) to 24 s (535 irreducible k-points) on 4 vCPUs (AMD EPYC), summing to 63 s.", "BoltzTraP2, band interpolation and search for valleys (20 atoms, 17 bands, 204 irreducible k-points): 2 s on 4 vCPUs (AMD EPYC).", "Together these used 2.5 vCPU-hours."]}}